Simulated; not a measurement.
{"formula": "ThRh3", "space_group": "Pm-3m", "property": "relaxed structure and ground state", "method": {"name": "PBEsol", "program": "VASP 6.6.1", "in_general": "The crystal is relaxed with density functional theory in VASP, a plane-wave PAW code, using PBEsol, a GGA functional, with spin. DFT starts from a learned potential's guess (PET-MAD or PET-OMat) where that lies near the starting structure, and from the starting structure too where the guess goes far. A few collinear magnetic orders are tried wherever a moment survives, and the relaxation keeps the starting symmetry unless such an order lowers it. All this is at 0 K, for perfectly ordered crystals, without zero-point energy, spin–orbit coupling, a Hubbard U or long-range dispersion forces. VASP gives the energies, forces and stresses, and our own optimiser moves the atoms and the cell, with the stress corrected for the finite cutoff."}, "notes": ["Thorium has no stable isotope, so this crystal is radioactive."], "values": {"volume_Å3_per_atom": 16.86, "density_g_per_cm3": 13.31, "formation_energy_eV_per_atom": -0.671, "band_gap_eV": 0.0, "magnetic_order": "none"}, "structure": {"cell": {"a": 4.071}, "sites": [["Th", "1a", 0, 0, 0], ["Rh", "3c", 0, 0.5, 0.5]], "relaxed_in": "PBEsol", "starting_structure": "a measured one from the Crystallography Open Database", "before_relaxation": {"space_group": "Pm-3m", "cell": {"a": 4.146}, "sites": [["Th", "1a", 0, 0, 0], ["Rh", "3c", 0, 0.5, 0.5]]}}, "measured": ["Measured at an unlisted temperature: a = 4.146 Å (Murabayashi and Kleykamp, Journal of the Less-Common Metals 39, 235, 1975; COD 1522560). The relaxed volume is 5.3% smaller."], "notes_on_the_results": {"notes": ["Relaxed ThRh₃: space group Pm-3m, 4 atoms in the primitive cell, 16.86 Å³ per atom, 13.31 g/cm³", "Neighbours: Th has 12 Rh at 2.88 Å [cuboctahedron]. Rh has 4 Th at 2.88 Å and 8 Rh at 2.88 Å [cuboctahedron].", "Formation energy: −0.671 eV per atom, from fcc Th (space group Fm-3m) and fcc Rh (space group Fm-3m).", "Magnetism: no moments. No lower state came from starting with parallel spins.", "Band gap (PBEsol): none, so it is a metal. The density of states at the Fermi level, averaged over about 0.1 eV, is 0.81 per eV per atom."]}, "run_times": {"this_calculation": ["VASP, PBEsol single point, 3 runs (4 atoms, light settings): from 14 s (500 k-points) to 23 s (5×5×5 k-mesh, spin-polarised) on 16 vCPUs (AMD EPYC), summing to 56 s.", "The learned potential PET-OMat, finite-difference Hessian to precondition DFT's relaxation, 2 runs (4 atoms): 6 to 8 s each on 4 vCPUs (AMD EPYC).", "VASP, PBEsol relaxation, 2 runs (4 atoms, 3 steps): 99 s (250 k-points) and 2.0 min (13×13×13 k-mesh) on 16 vCPUs (AMD EPYC).", "VASP, PBEsol single point with band energies (4 atoms, 686 k-points, bands at 78 k-points): 31 s on 16 vCPUs (Intel Xeon).", "Together these used 82 vCPU-minutes."]}}